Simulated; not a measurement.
{"formula": "CsPb2ScBr8", "space_group": "P-1", "property": "Bader charges", "method": {"name": "r²SCAN+rVV10, with Bader's analysis of the density", "program": "our DFT code", "known_error": "In our tests on over 100 crystals, our DFT code's and VASP's mean charges of an element differed by 0.01 e in the median, and by about 0.3 e at most, in perchlorates, where our DFT code's match a calculation with all the electrons."}, "notes": ["Sites are numbered by element in the order of the structure's list, and are given only where an element's atoms differ by 0.05 e or more.", "A Bader charge is not an oxidation state: in a salt it's usually smaller, and in an alloy it also counts how the atoms share the space.", "Our own script averages the atoms' charges, and gives any maximum of the density on a bond between two like atoms of a non-metal or metalloid to those atoms.", "The values leave out spin–orbit coupling.", "The remaining notes are on the crystal's structure and ground state.", "The gap of a halide in r²SCAN+rVV10 is typically 25 to 35% too narrow, by our tests.", "With spin–orbit coupling a gap in r²SCAN+rVV10 is usually too narrow, so it needn't be nearer the real one than the gap without."], "structure": {"cell": {"a": 6.875, "b": 7.35, "c": 8.463, "alpha": 91.44, "beta": 73.61, "gamma": 92.04}, "sites": [["Cs", "1a", 0, 0, 0], ["Pb", "2i", 0.4755, 0.453, 0.265], ["Sc", "1f", 0.5, 0, 0.5], ["Br", "2i", 0.2268, 0.5558, 0.0493], ["Br", "2i", 0.2121, 0.7431, 0.5874], ["Br", "2i", 0.2399, 0.2524, 0.6383], ["Br", "2i", 0.4072, 0.0502, 0.2202]], "relaxed_in": "r²SCAN+rVV10", "starting_structure": "a calculated one from the Alexandria database"}, "values": {"mean_charges_e": {"Cs": 0.87, "Pb": 1.2, "Sc": 1.92, "Br": -0.65}, "charges_of_unlike_sites_e": {"Br1": -0.6, "Br2": -0.67, "Br3": -0.66, "Br4": -0.66}, "mean_basin_volumes_Å3": {"Cs": 38.6, "Pb": 26.1, "Sc": 10.2, "Br": 38.4}}, "ground_state": {"method": "r²SCAN+rVV10", "program": "our DFT code", "energy_above_hull_meV_per_atom": 30, "magnetic_order": "none"}, "run_times": {"this_property": ["Our DFT code, r²SCAN+rVV10 single point with Bader charges (12 atoms, 96 k-points): 17 s on 16 vCPUs (Intel Xeon)."]}}